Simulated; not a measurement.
{"formula": "NaCo2Mo2O10H3", "space_group": "C2/m", "property": "dielectric response", "method": {"name": "r²SCAN+U (U = 2.3 eV on Co and 2.7 eV on Mo) finite displacements for the vibrations and the Born charges, by forces and Berry phases, and HSE06 perturbation theory for the electronic permittivity, at 0 K, in its magnetic order", "program": "dft", "known_error": "In our tests of this method on magnetic insulators in which HSE06 gave a value, most of them with a U, the electronic permittivity was typically 5% from the measured one (12 crystals, whose mean errors reached 10%), and the static one typically 7% (15, many measured at room temperature, whose mean errors reached 21%), but no tested crystal was molecular or hydrogen-bonded."}, "notes": ["Perturbation theory here doesn't take r²SCAN with spin, so the electronic permittivity is HSE06's, on the same structure.", "The indices and the reflectance, at normal incidence, hold well below the gap and above the vibrations, and the polarisability is by Clausius and Mossotti's relation. A single permittivity is a mean over directions, and the single index and the reflectance follow from the mean electronic permittivity. The principal indices are listed lowest first, and the birefringence is their spread.", "Tensors have x along a and y in the plane of a and b, and a Born tensor is that of the atom at its site's listed position, with a row for each direction of the field. An element's sites are numbered in the structure's order.", "The listed frequencies are harmonic, at Γ and transverse, with each degenerate set given once, and a negative one is imaginary. Stability away from Γ wasn't calculated.", "The remaining notes are on the crystal's structure and ground state.", "In our tests on oxides, the gap in r²SCAN with a U missed measured ones by 0.5 eV on average, and was about as often too wide as too narrow.", "r²SCAN+U can choose the wrong magnetic order, or give one to a crystal that really has none."], "caution": "Some of these results are doubtful; see the notes after them.", "structure": {"cell": {"a": 9.272, "b": 6.355, "c": 7.626, "beta": 115.71}, "sites": [["Na", "2a", 0, 0, 0], ["Co", "4f", 0.25, 0.25, 0.5], ["Mo", "4i", 0.4192, 0, 0.212], ["O", "4i", 0.1453, 0, 0.5812], ["O", "4i", 0.2617, 0, 0.9812], ["O", "4i", 0.3307, 0, 0.3832], ["O", "8j", 0.0398, 0.2742, 0.2409], ["H", "2c", 0, 0, 0.5], ["H", "4i", 0.178, 0, 0.7217]], "relaxed_in": "r²SCAN+U (U = 2.3 eV on Co and 2.7 eV on Mo)", "starting_structure": "a calculated one from the Open Quantum Materials Database"}, "values": {"static_permittivity": null, "electronic_permittivity": 3.38, "ionic_permittivity": null, "refractive_index": 1.84, "principal_refractive_indices": [1.779, 1.849, 1.887], "birefringence": 0.108, "reflectance_below_the_gap": 0.087, "electronic_polarisability_Å3_per_formula_unit": 21.4, "static_permittivity_tensor": null, "electronic_permittivity_tensor": [[3.52, 0, 0.06], [0, 3.17, 0], [0.06, 0, 3.46]], "born_charges_e": [{"site": "Na", "mean": 1.27, "tensor": [[1.3, 0, -0.2], [0, 1.41, 0], [0.25, 0, 1.08]]}, {"site": "Co", "mean": 2.29, "tensor": [[2.61, -0.45, 0.33], [-0.33, 2.28, -0.63], [-0.07, 0.09, 1.99]]}, {"site": "Mo", "mean": 4.1, "tensor": [[4.25, 0, -0.39], [0, 3.61, 0], [0.16, 0, 4.45]]}, {"site": "O1", "mean": -1.65, "tensor": [[-2.07, 0, -0.54], [0, -1.4, 0], [-0.25, 0, -1.48]]}, {"site": "O2", "mean": -1.58, "tensor": [[-1.01, 0, -0.59], [0, -0.71, 0], [-0.93, 0, -3.03]]}, {"site": "O3", "mean": -1.87, "tensor": [[-2.51, 0, 1.34], [0, -1.14, 0], [1.1, 0, -1.97]]}, {"site": "O4", "mean": -1.57, "tensor": [[-1.66, 1.03, -0.37], [0.98, -1.95, 0.36], [-0.29, 0.18, -1.12]]}, {"site": "H1", "mean": 1.13, "tensor": [[2.24, 0, 1.26], [0, 0.42, 0], [0.94, 0, 0.74]]}, {"site": "H2", "mean": 0.66, "tensor": [[0.28, 0, 0.07], [0, 0.34, 0], [-0.03, 0, 1.35]]}], "infrared_active_frequencies_cm-1": [-594, 114, 126, 129, 153, 162, 183, 189, 199, 206, 212, 220, 235, 254, 302, 337, 358, 368, 400, 403, 552, 758, 818, 830, 878, 937, 942, 1325, 1691, 3464], "permittivity_that_each_adds": null, "other_optical_frequencies_cm-1": [107, 110, 136, 175, 203, 224, 306, 334, 343, 346, 381, 398, 422, 638, 751, 817, 859, 929, 935, 1034, 3470], "highest_polar_longitudinal_frequency_cm-1": 3500}, "ground_state": {"method": "r²SCAN+U", "program": "dft", "energy_above_hull_meV_per_atom": 0, "magnetic_order": "antiferromagnetic"}, "notes_on_the_results": {"notes": ["The static permittivity is too unsure to count as a result. A vibration at Γ is imaginary, at 594i cm⁻¹, so in r²SCAN+U the crystal would distort, unless zero-point motion or heat holds it. The ions' response holds only at a minimum. Moving the atoms along the vibration at 594i cm⁻¹ would lower the space group to Cm. From the electrons and the real vibrations alone, the static permittivity would be 6.18 along b, and from 6.67 to 8.88 in the plane of a and c, with a mean of 7.24. That leaves out a polar vibration that came out imaginary or at zero, so a real crystal's value may be far higher for a field along that vibration's dipole.", "The lowest optical vibration's kinetic energy is 72% H, 15% O and 13% Co, and the highest one's 94% H.", "By site, the lowest vibration's kinetic energy is 70% H1, 13% O1 and 13% Co.", "A proton lies in a short hydrogen bond, which harmonic vibrations describe poorly.", "The structure's symmetry forbids piezoelectricity.", "For comparison, the crystal was relaxed again and calculated wholly in PBEsol, with a U of 3.32 eV on Co and 4.38 eV on Mo. Its volume there is 1.2% smaller. Its gap on the k-mesh is then 2.73 eV. That gives a mean electronic permittivity of 3.91 and no firm static one, with the lowest vibration at 343i cm⁻¹. That relaxation, and any run in PBEsol with phonons or Berry phases, count in this record's times, but not in its values."]}, "run_times": {"this_property": ["r²SCAN+U finite-difference Γ-point phonons with their ground state (36 atoms, 24 k-points, spin-polarised): 13 min on 16 vCPUs (AMD EPYC).", "r²SCAN+U single point with Berry-phase polarisation, 34 runs (36 atoms, 36 k-points, spin-polarised): 20 to 59 s each on 16 vCPUs, summing to 22 min.", "HSE06 single point (36 atoms, 8 k-points, spin-polarised): 6.2 min on 16 vCPUs (AMD EPYC).", "HSE06 DFPT permittivity and Born charges with their ground state (36 atoms, 8 k-points, further k-points of its own for the field's response, spin-polarised): 6.8 min on 32 vCPUs (AMD EPYC).", "PBEsol+U single point, 2 runs (36 atoms, 24 k-points, spin-polarised): 23 to 24 s each on 4 vCPUs (AMD EPYC).", "PBEsol+U single point (36 atoms, 100 k-points, spin-polarised): 25 s on 16 vCPUs (AMD EPYC).", "PBEsol+U search for the lowest filling of the orbitals (36 atoms, 8 k-points, spin-polarised, light settings): 1.9 min on 4 vCPUs (AMD EPYC).", "PBEsol+U relaxation (36 atoms, 24 k-points, spin-polarised, 7 steps): 27 s on 16 vCPUs (AMD EPYC).", "PBEsol+U single point with band energies, 4 runs (36 atoms, 100 k-points, spin-polarised): from 20 s (bands at 10 k-points) to 38 s (bands at 71 k-points) on 16 vCPUs (AMD EPYC), summing to 1.8 min.", "PBEsol+U DFPT Γ-point phonons, permittivity and Born charges with their ground state (36 atoms, 36 k-points, 96-point k-mesh for the field's response in a reduced basis, spin-polarised): 2.0 h on 16 vCPUs (AMD EPYC).", "Together these used 47 vCPU-hours."]}}